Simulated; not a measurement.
{"formula": "RbHgFe2Br8", "space_group": "P-1", "property": "refractive index and optical absorption", "method": {"name": "r²SCAN+U+rVV10 by independent particles, moved to HSE06's gap, without excitons, local fields, phonons or spin–orbit coupling", "program": "dft", "known_error": "We have no test on magnets, and in our tests on 54 other crystals with direct gaps over 1.2 eV, it missed the refractive index measured below the gap by 3% on average."}, "notes": ["In a magnet one shift for all transitions is crude, and those within an ion's own shell, which colour many such crystals, are missing. If p, d or f levels of Hg form a band edge, spin–orbit coupling mixes them, which can brighten a weak or forbidden transition, though not one that parity forbids, and can shrink the spread between polarisations.", "The onsets share the error of HSE06's gap. In our tests on 44 magnetic insulators of 3d metals, HSE06 missed the measured gap, mostly an edge of absorption, by 0.7 eV on average, and was usually too wide.", "Coordinates of k are in the reciprocal axes of the conventional cell.", "The remaining notes are on the crystal's structure and ground state.", "In our tests on five chlorides and bromides, the gap in r²SCAN with a U was up to 1.5 eV too narrow.", "r²SCAN+U+rVV10 can choose the wrong magnetic order, or give one to a crystal that really has none.", "With a U, an order of the d orbitals can distort a crystal far more than it really does."], "caution": "Some of these results are doubtful; see the notes after them.", "values": {"refractive_index_at_long_wavelengths": 1.97, "electronic_permittivity": 3.87, "refractive_index_at_589_nm": 2.07, "refractive_index_at_589_nm_by_polarisation": {"at 5° from c": 2.01, "at 23° from a": 2.06, "at 40° from b": 2.13}, "birefringence_at_long_wavelengths": 0.033, "birefringence_at_589_nm": 0.127, "abbe_number": null, "onset_of_direct_absorption_at_1_per_μm_eV": 1.92, "onset_above_band_gap_eV": 0.01, "onset_of_direct_absorption_at_10_per_μm_eV": 2.91, "direct_absorption_at_589_nm_per_μm": 1.7, "efficiency_of_an_ideal_solar_cell_0.5_μm_thick_by_direct_absorption_percent": 18.9}, "structure": {"cell": {"a": 6.568, "b": 12.751, "c": 20.094, "alpha": 77.12, "beta": 88.39, "gamma": 77.77}, "sites": [["Rb", "2i", 0.079, 0.8435, 0.2511], ["Rb", "2i", 0.4025, 0.6271, 0.7499], ["Hg", "1a", 0, 0, 0], ["Hg", "1e", 0.5, 0.5, 0], ["Hg", "2i", 0.2717, 0.8061, 0.4927], ["Fe", "2i", 0.0119, 0.3607, 0.8923], ["Fe", "2i", 0.2126, 0.3893, 0.6084], ["Fe", "2i", 0.2569, 0.1306, 0.3838], ["Fe", "2i", 0.4462, 0.1533, 0.1151], ["Br", "2i", 0.1188, 0.6498, 0.4016], ["Br", "2i", 0.1199, 0.1507, 0.9069], ["Br", "2i", 0.1237, 0.2493, 0.2789], ["Br", "2i", 0.1417, 0.634, 0.9932], ["Br", "2i", 0.1433, 0.129, 0.5018], ["Br", "2i", 0.1526, 0.0714, 0.1228], ["Br", "2i", 0.1638, 0.5763, 0.6078], ["Br", "2i", 0.1648, 0.5841, 0.216], ["Br", "2i", 0.325, 0.9351, 0.3717], ["Br", "2i", 0.3302, 0.3443, 0.1099], ["Br", "2i", 0.3431, 0.417, 0.8882], ["Br", "2i", 0.3463, 0.9228, 0.7862], ["Br", "2i", 0.3701, 0.8457, 0.6108], ["Br", "2i", 0.3749, 0.2821, 0.711], ["Br", "2i", 0.3946, 0.3664, 0.5055], ["Br", "2i", 0.4091, 0.8626, 0.9915]], "relaxed_in": "r²SCAN+U+rVV10 (U = 2.5 eV on Fe)", "starting_structure": "a calculated one from the Alexandria database"}, "ground_state": {"method": "r²SCAN+U+rVV10", "program": "dft", "energy_above_hull_meV_per_atom": 70, "magnetic_order": "antiferromagnetic"}, "notes_on_the_results": {"notes": ["Every transition is moved up by 0.51 eV, which makes the least direct gap 1.92 eV, as in HSE06. That is also its band gap, to within 0.02 eV. The calculated cell is nearly 2 copies of a smaller one, whose bands it folds together, so the least direct gap here may be an indirect gap of that smaller cell.", "The transition across r²SCAN+U+rVV10's least direct gap, at the zone-boundary point k = (0.5, 0, 0) in this cell's folded zone, is weak: its Kane energy 2|p|²/m is 0.03 eV, as a mean over polarisations. That is summed over the 2 transitions within about 0.03 eV of the lowest. The first transition at that point whose mean Kane energy is 1 eV or more lies 2.98 eV higher.", "Some polarisation reaches 1 per μm at 1.92 eV, and at 2.57 eV all of them do, a spread of 0.65 eV. The first polarisation lies at 50° from c and the last at 36° from a, 80° apart. In between, the strongest absorption falls back to 0.60 per μm, at 2.29 eV.", "Up to 9 eV, the mean ε₂, smoothed by 0.1 eV, has peaks of 2.2 at 4.5 eV and 2.1 at 6.0 eV.", "Light of 589 nm lies above the direct gap, so the index there is the real part of a complex one, which we haven't tested and which can change fast with the wavelength. The mean index rises by 0.1688 from 656 to 486 nm, for an Abbe number of 6.3, which doesn't count, since the crystal absorbs at or near those wavelengths.", "Sunlight (AM1.5G) offers 16.8 mA/cm² above the band gap of 1.91 eV, of which a film 500 nm thick on a mirror, with no reflection at its front, absorbs 12.8. With only the radiative loss of a perfect absorber with that gap, a film's efficiency would be 18.9%.", "The remaining notes are on the crystal's structure and ground state.", "The crystal's relaxation began in space group C2/m with 12 atoms in the primitive cell, and didn't keep that symmetry."]}, "run_times": {"this_property": ["HSE06 single point with band energies (48 atoms, 4 k-points, bands at 3 k-points, spin-polarised): 5.0 min on 32 vCPUs (Intel Xeon).", "r²SCAN+U+rVV10 single point with independent-particle optics (48 atoms, 36 k-points, 547 bands, k·p interpolation between the k-points, spin-polarised): 17 min on 16 vCPUs (Intel Xeon).", "r²SCAN+U+rVV10 single point with independent-particle optics (48 atoms, 36 k-points, 1 k-point for the optics, 118 empty bands, spin-polarised): 53 min on 16 vCPUs (Intel Xeon).", "Together these used 21 vCPU-hours."]}}